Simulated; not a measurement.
{"formula": "SrSi6", "space_group": "Cmcm", "property": "plasma frequency and Fermi velocity", "method": {"name": "r²SCAN", "program": "The DFT code and BoltzTraP2 26.3.1", "known_error": "In our tests on 28 metals, its plasma frequencies missed the measured ones by 13% in the median and were mostly too high, most of all in the magnets Fe and FeSn, at 1.7 and 2.6 times the measured."}, "notes": ["BoltzTraP2 interpolated the bands from 160 irreducible k-points. The sums over the Fermi surface are at 300 K, without spin–orbit coupling. The plasma frequency is Drude's, unscreened. All electrons are taken to have one mean free path λ, which isn't calculated. Correlations that make electrons heavier are left out."], "structure": {"cell": {"a": 4.471, "b": 10.271, "c": 11.758}, "sites": [["Sr", "4c", 0, 0.227, 0.25], ["Si", "8f", 0, 0.0581, 0.6479], ["Si", "8f", 0, 0.2533, 0.5383], ["Si", "8f", 0, 0.4774, 0.5998]], "relaxed_in": "r²SCAN", "starting_structure": "a calculated one from the Materials Project"}, "values": {"plasma_frequency_eV": 4.53, "rms_fermi_velocity_1e5_m_per_s": 7.76, "resistivity_times_mean_free_path_1e-16_ohm_m2": 20.6, "lowest_plasma_frequency_eV": 2.16, "highest_plasma_frequency_eV": 7.1, "resistivity_times_mean_free_path_along_best_axis_1e-16_ohm_m2": 9.22, "resistivity_times_mean_free_path_along_worst_axis_1e-16_ohm_m2": 64.7}, "ground_state": {"method": "r²SCAN", "program": "dft", "energy_above_hull_meV_per_atom": 105, "magnetic_order": "none"}, "notes_on_the_results": {"notes": ["The plasma frequency is 7.10 eV along a, 2.53 along c and 2.16 along b, with a root mean square of 4.53.", "The resistivity times λ is 9.22 × 10⁻¹⁶ Ω m² along a, 46.5 along c and 64.7 along b, with a harmonic mean of 20.6."]}, "run_times": {"this_property": ["r²SCAN single point with band energies, 3 runs (14 atoms, 180 k-points): from 7 s (bands at 68 k-points) to 13 s (bands at 320 k-points) on 16 vCPUs (AMD EPYC), summing to 29 s.", "BoltzTraP2, band interpolation and Boltzmann transport, 2 runs (14 atoms, 7 bands): 3 s (68 irreducible k-points) and 4 s (160 irreducible k-points) on 4 vCPUs (AMD EPYC).", "Together these used 8.2 vCPU-minutes."]}}